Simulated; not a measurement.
{"formula": "Sr2NiN2", "space_group": "I4/mmm", "property": "lattice thermal conductivity", "of": {"temperature_K": 600}, "method": {"name": "the phonons' Boltzmann equation with three-phonon, four-phonon and isotope scattering but none by spins, and wave-like tunnelling between branches, on forces from r²SCAN", "program": "The DFT code, phono3py 4.13 and FourPhonon 1.3, with our own scripts for the force constants", "known_error": "In our test of r²SCAN near 300 K on 7 crystals with such strongly damped phonons, it was typically a factor of 1.4 from the measured value, and mostly too low. None of those was a metal or a magnet, or held hydrogen."}, "notes": ["The crystal is taken as perfectly ordered, and any mixing of its elements on one kind of site, as in a solid solution, would usually lower the conductivity, and greatly if their masses differ widely.", "The conductivity is a mean over directions, for the perfect lattice as it is at 0 K, whether or not that survives to this temperature.", "The force constants were fitted to the forces in 62 randomly displaced supercells, with Born charges found by perturbation theory with PBEsol+U, on the crystal as relaxed in that, with a U of 6.2 eV on Ni.", "The strongest bonds set the cubic forces' share, which says little of a loosely held atom.", "The carriers' medians are weighted by the heat that each mode carries, and that of the free path needn't be the product of the other two. These medians follow whichever modes still carry the heat, so more scattering can raise them.", "Branches are counted from the lowest at each wavevector.", "The phonons' mesh has 2,890 wavevectors, and a listed mode's share of the heat is that of all its equivalent wavevectors together. The modes nearest Γ also stand for the longer waves that the mesh misses, so their shares, and those of the lowest frequencies, depend on the mesh. The four-phonon rates are sampled at random, so the lifetime and share of a mode that is scattered mostly that way can be far off.", "Tunnelling between branches is in the conductivity, and is left out of the shares of the heat and of the medians.", "The heat capacity and the diffusivity too are the vibrations' alone.", "Wavevectors q are in the reciprocal axes of the conventional cell.", "The remaining notes are on the crystal's structure and ground state.", "r²SCAN can choose the wrong magnetic order, or give one to a crystal that really has none."], "caution": "Some of these results are doubtful; see the notes after them.", "values": {"conductivity_W_per_m_K": 4.3, "conductivity_by_axis_W_per_m_K": {"a": 4.2, "b": 4.2, "c": 4.7}, "isotopically_pure_conductivity_W_per_m_K": 4.4, "conductivity_in_100_nm_grains_W_per_m_K": 3.5, "conductivity_by_axis_within_one_100_nm_grain_W_per_m_K": {"a": 3.3, "b": 3.3, "c": 3.8}, "frequency_below_which_heat_is_carried_in_100_nm_grains_cm-1": {"50%": 95, "90%": 156}, "percent_of_heat_by_the_lowest_three_branches_in_100_nm_grains": 69, "lattice_thermal_diffusivity_mm2_per_s": 2.0, "isochoric_heat_capacity_MJ_per_m3_K": 2.17, "heat_carriers": {"median_free_path_nm": 13, "median_speed_km_per_s": 2.4, "median_lifetime_ps": 4.9, "percent_of_heat_capacity_that_carries_half_the_heat": 3.2}, "frequency_below_which_heat_is_carried_cm-1": {"50%": 84, "90%": 148}, "percent_of_heat_by_frequency_cm-1": {"0 to 20": 5, "20 to 40": 18, "40 to 60": 10, "60 to 80": 13, "80 to 100": 17, "100 to 120": 15, "120 to 140": 10, "140 to 160": 4, "160 to 180": 2, "180 to 200": 1, "over 200": 5}, "percent_of_heat_by_branch": {"1": 29, "2": 25, "3": 21, "4": 8, "5": 6, "6": 3, "7 to 15": 8}, "modes_that_carry_the_most_heat": [{"branch": 3, "at": "q = (1/17, 0, 0)", "equivalent_wavevectors": 4, "frequency_cm-1": 27, "speed_km_per_s": 5.2, "lifetime_ps": 44, "percent_of_heat": 3.3}, {"branch": 2, "at": "q = (1/17, 1/17, 0)", "equivalent_wavevectors": 4, "frequency_cm-1": 22, "speed_km_per_s": 3.0, "lifetime_ps": 110, "percent_of_heat": 2.4}, {"branch": 1, "at": "q = (1/17, 1/17, 1/5)", "equivalent_wavevectors": 8, "frequency_cm-1": 26, "speed_km_per_s": 2.9, "lifetime_ps": 57, "percent_of_heat": 2.1}, {"branch": 3, "at": "q = (1/17, 0, 1/5)", "equivalent_wavevectors": 8, "frequency_cm-1": 38, "speed_km_per_s": 5.3, "lifetime_ps": 15, "percent_of_heat": 2.1}, {"branch": 1, "at": "q = (1/17, 0, 0)", "equivalent_wavevectors": 4, "frequency_cm-1": 12, "speed_km_per_s": 2.3, "lifetime_ps": 120, "percent_of_heat": 1.8}, {"branch": 2, "at": "q = (1/17, 0, 1/5)", "equivalent_wavevectors": 8, "frequency_cm-1": 25, "speed_km_per_s": 3.4, "lifetime_ps": 17, "percent_of_heat": 1.0}, {"branch": 3, "at": "q = (2/17, 0, 1/5)", "equivalent_wavevectors": 8, "frequency_cm-1": 58, "speed_km_per_s": 4.8, "lifetime_ps": 10, "percent_of_heat": 0.9}, {"branch": 2, "at": "q = (0, 0, 1/5)", "equivalent_wavevectors": 2, "frequency_cm-1": 13, "speed_km_per_s": 2.4, "lifetime_ps": 100, "percent_of_heat": 0.9}], "heat_capacity_weighted_anharmonic_linewidth_percent_of_frequency": 4.2, "cubic_forces_at_classical_thermal_displacements_percent_of_harmonic": 27, "four_phonon_percent_of_heat_carrying_phonons_scattering": 16, "tunnelling_percent_of_conductivity": 5}, "structure": {"cell": {"a": 3.819, "c": 12.442}, "sites": [["Sr", "4e", 0, 0, 0.3515], ["Ni", "2a", 0, 0, 0], ["N", "4e", 0, 0, 0.14]], "relaxed_in": "r²SCAN", "starting_structure": "a calculated one from the Materials Project"}, "ground_state": {"method": "r²SCAN", "program": "dft", "energy_above_hull_meV_per_atom": 0, "magnetic_order": "antiferromagnetic", "kind_of_order_is_decided_in_this_method": false}, "notes_on_the_results": {"notes": ["The forces are those of the antiferromagnetic state that was calculated, at 0 K. Its spins then have less symmetry than the crystal, so the fit averages the force constants over their domains, and misses the harmonic forces by 1.1%. Heat that the spins carry is left out, and so is their scattering of phonons. That scattering would lower the lattice's part, above all where the spins are disordered. In our test at 300 K, MnF₂, MnO and MnTe, and NiO and Fe₂O₃ with a U, came out at 0.7 to 1.4 times their measured conductivities, but Cr₂O₃ at 3.4 times.", "The conductivity would be 46% higher without four-phonon scattering, and 1% lower in the relaxation-time approximation. The rise without four-phonon scattering is more than those collisions' share suggests, partly since it rests on modes with little other scattering, which are sampled coarsely.", "Our own correction for the longest sound waves, which phono3py's mesh samples poorly, gives 7% of the conductivity.", "The grains' walls are taken to scatter every phonon. The conductivity in grains includes 0.23 W/(m K) of tunnelling, which was calculated again with the walls' scattering added to the modes' widths. The values by axis within one grain include tunnelling.", "Tunnelling isn't calculated again for the mean values without four-phonon scattering and with one isotope of each element, but is held at 0.23 W/(m K).", "By the fitted force constants, the lowest optical mode at Γ is 109 cm⁻¹, moving the atoms mostly perpendicular to c, with 94% of its kinetic energy on Sr; and the lowest mode of the waves that double the cell, at the zone-boundary point q = (0, 0, 1), is 54 cm⁻¹, moving the atoms mostly perpendicular to c, with 88% of its kinetic energy on Sr and 12% on N. A mode can be low because its atoms are heavy, so these shares needn't show which atom is held most loosely.", "At 600 K its phonons are strongly damped. Heat then also shifts their frequencies, which is left out, and can change the value by a third or more.", "A separate calculation of its harmonic spectrum, by frozen waves, found no imaginary mode at its own wavevectors.", "The remaining notes are on the crystal's structure and ground state.", "The magnetic order is undecided, since the states that were compared may fill their orbitals differently.", "In its magnetic order, a distortion strains the crystal by up to 0.3%, which is averaged out in the structure that is given.", "Without a U, the gap in r²SCAN of a compound with moments on an open d shell can be several times too narrow."]}, "run_times": {"this_property": ["Drawing of randomly displaced supercells: 1 s on 4 vCPUs (AMD EPYC).", "r²SCAN single point, 62 runs (spin-polarised): from 10 s (40 atoms, 2×2×2 k-mesh) to 41 s (50 atoms, 18 k-points) on 16 vCPUs (AMD EPYC), summing to 21 min.", "r²SCAN single point, 4 runs (30 atoms, 2×2×2 k-mesh, spin-polarised): 23 to 26 s each on 4 vCPUs (AMD EPYC), summing to 98 s.", "PBEsol+U single point, 2 runs (10 atoms, spin-polarised): 8 s (60 k-points) and 16 s (225 k-points) on 4 vCPUs (AMD EPYC).", "PBEsol+U relaxation (10 atoms, 60 k-points, spin-polarised, 5 steps): 17 s on 4 vCPUs (AMD EPYC).", "PBEsol+U single point with band energies (10 atoms, 225 k-points, bands at 88 k-points, spin-polarised): 14 s on 16 vCPUs (AMD EPYC).", "PBEsol+U single point with band energies (10 atoms, 225 k-points, bands at 10 k-points, spin-polarised): 16 s on 4 vCPUs (AMD EPYC).", "PBEsol+U DFPT permittivity and Born charges with their ground state (10 atoms, 135 k-points, further k-points of its own for the field's response, spin-polarised): 43 s on 16 vCPUs (AMD EPYC).", "phono3py and FourPhonon, phonon Boltzmann transport with three-phonon scattering and randomly sampled four-phonon processes, after a fit of force constants to given forces (5 atoms, 2,890 three-phonon q-points): 2.4 min on 16 vCPUs (AMD EPYC).", "Together these used 6.6 vCPU-hours."]}}